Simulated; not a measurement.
{"formula": "MnMoO4", "space_group": "C2/m", "property": "relaxed structure and ground state", "method": {"name": "vdW-DF-cx", "program": "VASP 6.6.1", "in_general": "The crystal is relaxed with density functional theory in VASP, a plane-wave PAW code, using vdW-DF-cx, a nonlocal van der Waals functional, with spin. DFT starts from a learned potential's guess (PET-MAD or PET-OMat) where that lies near the starting structure, and from the starting structure too where the guess goes far. A few collinear magnetic orders are tried wherever a moment survives, and the relaxation keeps the starting symmetry unless such an order lowers it. All this is at 0 K, for perfectly ordered crystals, without zero-point energy, spin–orbit coupling or a Hubbard U. VASP gives the energies, forces and stresses, and our own optimiser moves the atoms and the cell, with the stress corrected for the finite cutoff.", "caveats": ["This functional's exchange is a GGA's, which makes a magnetic insulator's gap far too narrow, or closes it. In our test rev-vdW-DF2 gave NiCl₂ 1.0 eV, where HSE06 gave 4.2."]}, "notes": ["This functional's exchange is a GGA's, which makes a magnetic insulator's gap far too narrow, or closes it. In our test rev-vdW-DF2 gave NiCl₂ 1.0 eV, where HSE06 gave 4.2."], "values": {"volume_Å3_per_atom": 13.91, "density_g_per_cm3": 4.27, "formation_energy_eV_per_atom": -1.871, "band_gap_eV": 1.22, "least_direct_gap_eV": 1.24, "magnetic_order": "antiferromagnetic", "net_spin_moment_μB_per_formula_unit": 0.0, "largest_atomic_spin_moment_μB": 3.9}, "structure": {"cell": {"a": 10.421, "b": 9.415, "c": 7.123, "beta": 107.13}, "sites": [["Mn", "4g", 0, 0.1843, 0], ["Mn", "4i", 0.2062, 0, 0.362], ["Mo", "4h", 0, 0.2479, 0.5], ["Mo", "4i", 0.2677, 0, 0.9033], ["O", "4i", 0.1408, 0, 0.0373], ["O", "4i", 0.1949, 0, 0.6443], ["O", "8j", 0.0423, 0.1519, 0.3045], ["O", "8j", 0.1362, 0.3449, 0.031], ["O", "8j", 0.1411, 0.3538, 0.6094]], "relaxed_in": "vdW-DF-cx", "starting_structure": "a measured one from the Crystallography Open Database", "before_relaxation": {"space_group": "C2/m", "cell": {"a": 10.469, "b": 9.516, "c": 7.143, "beta": 106.28}, "sites": [["Mn", "4g", 0, 0.183, 0], ["Mn", "4i", 0.2047, 0, 0.3613], ["Mo", "4h", 0, 0.2516, 0.5], ["Mo", "4i", 0.2707, 0, 0.905], ["O", "4i", 0.1413, 0, 0.0365], ["O", "4i", 0.2029, 0, 0.6534], ["O", "8j", 0.0416, 0.1545, 0.3096], ["O", "8j", 0.1355, 0.3496, 0.0302], ["O", "8j", 0.1369, 0.3548, 0.6083]]}}, "measured": ["Measured at an unlisted temperature: a = 10.469 Å, b = 9.516 Å, c = 7.143 Å and β = 106.28° (Abrahams and Reddy, Journal of Chemical Physics 43, 2533, 1965; COD 1527061). The relaxed volume is 2.2% smaller. In the measured cell, the relaxed fractional coordinates put every atom within 0.09 Å of its measured place."], "notes_on_the_results": {"notes": ["Relaxed MnMoO₄: space group C2/m, 24 atoms in the primitive cell, 13.91 Å³ per atom, 4.27 g/cm³", "Neighbours: Mn1 and Mn2 have 6 O at 2.04 to 2.24 Å [MnO₆ octahedron, angles 78 to 100°]. Mo1 and Mo2 have 4 O at 1.75 to 1.85 Å [MoO₄ tetrahedron, angles 105 to 120°]. O1 has 1 Mo at 1.85 Å and 3 Mn (1 at 2.21 and 2 at 2.24 Å). O2, O4 and O5 have 1 Mo at 1.75 to 1.78 Å and 1 Mn at 2.04 to 2.07 Å (Mo–O–Mn 153 to 166°). O3 has 1 Mo at 1.82 Å and 2 Mn at 2.10 and 2.17 Å. The shortest Mn–Mn distance is 3.32 Å and Mn–Mo 3.50 Å.", "Formation energy: −1.871 eV per atom, from antiferromagnetic fcc Mn (space group Fm-3m, not its usual form), bcc Mo (space group Im-3m) and O₂ molecules.", "Magnetism: antiferromagnetic, with no net moment. Spins are opposed in half of the Mn1–Mn2 pairs at 3.32 Å and in all of the Mn1–Mn1 pairs at 3.47 Å. The moments within atomic spheres, whose radii are about 0.4 of each atom's shortest bond and so grow with it, are Mn1 ±3.90, Mn2 ±3.90 μB.", "This is the lowest state found from 14 collinear starts. On the structure relaxed from parallel spins, rougher runs with fewer k-points give the states these energies in meV per Mn, by the share of pairs that are opposed: this order (half of Mn1–Mn2 at 3.33 Å, all of Mn2–Mn2 at 5.09 Å and none at 5.23 Å), −28; all of Mn1–Mn2 at 3.33 Å, none of Mn2–Mn2 at 5.09 Å and all at 5.23 Å, −27; half of Mn1–Mn2 at 3.33 Å, half of Mn2–Mn2 at 5.09 Å and all at 5.23 Å, −26; parallel, 0. With each relaxed and with the full k-points, this state lies 26 meV per Mn below parallel spins. The list leaves out further states, from −25 up.", "Band gap (vdW-DF-cx): 1.22 eV, indirect. The least direct gap is 1.24 eV. That is in the zone of the magnetic cell, which is twice as large as the crystal's primitive cell and folds its bands."]}, "run_times": {"this_calculation": ["The learned potential PET-OMat, first guess at the structure, which DFT may not use (24 atoms): 8 s on 4 vCPUs (AMD EPYC).", "VASP, vdW-DF-cx single point, 23 runs (spin-polarised): from 1.8 min (24 atoms, 18 k-points, light settings) to 46 min (48 atoms, 36 k-points) on 32 vCPUs, summing to 4.4 h.", "The learned potential PET-OMat, finite-difference Hessian to precondition DFT's relaxation, 4 runs: from 13 s (48 atoms) to 18 s (24 atoms) on 4 vCPUs, summing to 65 s.", "VASP, vdW-DF-cx relaxation, 4 runs (spin-polarised): from 9.4 min (24 atoms, 36 k-points, 3 steps) to 52 min (48 atoms, 8 k-points, 4 steps) on 32 vCPUs (Intel Xeon), summing to 1.9 h.", "VASP, vdW-DF-cx single point with band energies (48 atoms, 36 k-points, bands at 114 k-points, spin-polarised): 3.5 h on 32 vCPUs (AMD EPYC).", "Together these used 312 vCPU-hours."]}}